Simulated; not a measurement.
{"what": "Modifying a surface, as before an etch: OH replaced by F, on α-cristobalite SiO₂(101) with 4.9 single silanols per nm²", "coverage": "4 exchanges in the cell, which is 2.5 per nm², or 1 for each (1×1) cell of the unreconstructed face", "series": "The coverage changes, through 1, 2, 4, 6 and 8 in the cell.", "method": "Plane-wave PAW DFT in our DFT code, with a smooth cutoff centred on 570 eV, a Γ-centred 2×2 mesh, a dipole correction, and Gaussian smearing of 0.02 eV, extrapolated to zero. Slabs and gases were relaxed in r²SCAN+rVV10. RPBE, rev-vdW-DF2 and HSE06 are single points on the r²SCAN+rVV10 structures and lattice, and of those only rev-vdW-DF2 has dispersion. The cell keeps the untreated lattice, so a modified layer can be strained. Energies have no zero-point, thermal or spin–orbit terms, and none is a barrier. Each slab's energy had a search for lower electronic states, spin-polarised ones included (a lighter one in HSE06). Each gas is the lowest of a few shapes, in each functional's own lowest spin, which needn't be the measured ground state.", "starting_surface": "H₁₆O₆₄Si₃₂, over 163.2 Å². The slab was cut from the bulk crystal, with two sheets of tetrahedra. Its lowest layers are held at the bulk's places, and their cut bonds are capped with H. Its top was annealed with the learned potential PET-MAD-S 1.6, and r²SCAN+rVV10 then chose among several forms.", "search": "Basin hopping with short anneals, on the learned potentials PET-MAD-XS and PET-MAD-S (1.6), which have no spin, tried 5,993 structures, with the added atoms on the surface, in its bonds and beneath it. The lowest structures with other added elements were also tried here, first on a learned potential. The surface's own atoms could move, but none was added or lost beyond the exchange, which fixes only the net composition. A structure didn't count if a molecule had come off (but for a hydride that hydrogen bonds hold), if two like added atoms had bonded, if one lay among the held atoms, or if it stood over 6 Å above the starting top. DFT calculated 16 of them and relaxed 10, with PET-MAD-S choosing the optimiser's steps. The lowest in this cell needn't be the real surface's form, nor one that it can reach.", "known_errors": "This surface's values haven't been checked against measurements. On elemental metals, r²SCAN+rVV10 overbound 14 measured adatoms by a mean 12% of their bonds (0.41 eV), and RPBE erred by 5%. Against nine measured enthalpies of reactions among main-group gases, the bare electronic energies were off by a mean 2% (0.16 eV) in r²SCAN+rVV10, 8% in RPBE, 5% in rev-vdW-DF2 and 2% in HSE06. Against four of tungsten's fluorides, which also lack spin–orbit coupling, r²SCAN+rVV10 overbound by a mean 7% (0.9 eV). Removal energies haven't been checked against measurements, and aren't etch rates. They can jump by several eV between coverages, with how well the hole heals. Of about 1,600 whose remaining atoms another calculation also reached, a fifth were over 10% lower with the rest in its lowest known form. RPBE's removal energies can be far below the others'. In one test each on Si, TiN and HfO₂, relaxing the slabs in RPBE at its own volume raised them by 1, 5 and 19% (up to 0.65 eV), which closed under a fifth of that difference. A second search, twice as hard and from another seed, ended over 0.05 eV a cell above or below the first in 3 of 78 plain overlayers, and in 33 of 76 rebuilt layers. Those 33 differed by a median 3% of the mean reaction energy (0.04 eV), and four by over 10%. On the same structures and one k-point, VASP differed from our DFT code by a mean 0.7% in both 173 reaction energies (0.01 eV) and 100 removal energies (0.03 eV).", "lowest_structure_in_r²SCAN+rVV10": "The added atoms lie on the surface, and break none of its back bonds.", "reaction_energies_eV (negative is downhill)": [{"reaction": "OH(surface) + HF(g) → F(surface) + H₂O(g)", "mean_from_the_starting_surface": {"r²SCAN+rVV10": -0.35, "RPBE": -0.42, "rev-vdW-DF2": -0.31, "HSE06": -0.37}, "methods_on_its_sign": "they agree", "mean_from_2_to_4_in_the_cell": {"r²SCAN+rVV10": -0.35, "RPBE": -0.41, "rev-vdW-DF2": -0.31, "HSE06": -0.37}}, {"reaction": "OH(surface) + 1/2 F₂(g) → F(surface) + 1/2 O₂(g) + 1/2 H₂(g)", "mean_from_the_starting_surface": {"r²SCAN+rVV10": -0.68, "RPBE": -0.75, "rev-vdW-DF2": -0.6, "HSE06": -0.67}, "methods_on_its_sign": "they agree"}], "the_modified_layer": {"about": "All in r²SCAN+rVV10, as means over each group. For the surface's own atoms, two numbers are the values before and after the modification. Bonds are judged by distance. A back bond joins two of the starting surface's atoms, other than H and terminal groups, and counts as broken once it's 25% longer or another atom has gone into it. ICOHP (more negative for a stronger covalent bond, and not a bond energy) and the bond order ICOBI come from our DFT code's own, still provisional projection, and compare only between bonds of the same elements. Bader's charges are left out where their basins are in doubt. Löwdin's depend on the projection, and show only trends.", "added_atoms": [{"atoms": "4 F, bonded to 1 Si", "height_over_those_Å": 1.45, "Bader_charge_e": -0.86, "Löwdin_charge_e": -0.47, "F–Si": {"length_Å": 1.573, "ICOHP_eV": -9.11, "ICOBI": 0.68}}], "lowest_and_highest_added_atom_over_the_starting_top_Å": [-0.54, -0.11], "mean_distance_to_the_nearest_like_added_atom_Å": {"F": 3.73}, "the_surface's_atoms": [{"atoms": "4 Si, bonded to 1 F of the added atoms", "rise_Å": -0.01, "Bader_charge_e": [3.35, 3.37], "change_of_Löwdin_charge_e": 0.08, "back_bonds_an_atom": {"before": 3.0, "kept": 3.0}, "kept_back_bonds": {"to": "O", "length_Å": [1.618, 1.61], "ICOHP_eV": [-8.98, -9.11], "ICOBI": [0.752, 0.766]}}], "broken_back_bonds_in_the_cell": 0}, "levels_eV": {"about": "The edges are the highest filled and lowest empty levels on the mesh, from the vacuum over the top face. The whole slab's are often states of its untreated back. They are a thin slab's, which may be surface states, and aren't the bulk's ionisation energy or electron affinity.", "edges": {"r²SCAN+rVV10": {"before": {"whole_slab": [-8.3, -1.58]}, "after": {"whole_slab": [-8.56, -1.8]}}, "HSE06": {"before": {"whole_slab": [-9.16, -1.4]}, "after": {"whole_slab": [-9.49, -1.6]}}}, "rise_of_the_vacuum_level_over_the_held_atoms'_potential": {"r²SCAN+rVV10": 0.41, "RPBE": 0.39, "rev-vdW-DF2": 0.39, "HSE06": 0.42}}, "other_structures": {"others_that_r²SCAN+rVV10_relaxed_to_within_0.01_to_0.2_eV_a_cell": 7, "some_with_other_sites_or_bonds (which needn't be the next lowest)": [{"r²SCAN+rVV10_energy_above_this_one_eV_a_cell": 0.44, "added_atoms": "3 F bonded to 1 Si; 1 F bonded to 1 Si, with at least one of those over 0.6 Å above it. Broken bonds of the surface's own: 0."}]}, "structure": {"about": "Relaxed in r²SCAN+rVV10, in Cartesian Å, and without its 52 deepest atoms.", "cell": [[12.857, 0.0, 0.0], [-2.052, 12.692, 0.0], [0.0, 0.0, 28.0]], "added": ["F 4.96 11.71 10.22", "F 8.69 8.49 10.20", "F 5.00 7.94 9.81", "F 1.32 11.14 9.79"], "others": ["H 3.66 1.55 10.68", "H -0.36 4.30 10.37", "H 9.70 5.02 10.24", "O 3.02 2.11 10.23", "H 0.72 1.69 10.20", "O -0.71 5.18 10.19", "O 8.83 4.84 9.87", "O -0.16 1.76 9.81", "O 0.96 6.82 8.84", "O 10.12 10.11 8.84", "O 4.70 3.69 8.83", "O 8.46 0.61 8.83", "Si 5.14 12.32 8.78", "Si 3.40 2.74 8.78", "Si 8.85 9.12 8.78", "Si -0.34 5.86 8.77", "O 7.51 9.94 8.41", "O 5.85 0.44 8.41", "O 11.23 6.77 8.38", "O 2.09 3.59 8.37", "Si 8.73 4.26 8.37", "Si 4.95 7.38 8.34", "Si 12.51 1.08 8.34", "Si 1.25 10.53 8.33", "O 2.10 9.17 8.29", "O 5.83 6.04 8.26", "O -1.55 12.41 8.22", "O 9.63 2.92 8.19", "O 10.96 0.71 8.06", "O 7.20 3.85 8.04", "O 3.44 6.98 7.96", "O -0.26 10.17 7.94", "Si 5.73 4.48 7.86", "Si 1.96 7.62 7.86", "Si 9.50 1.35 7.84", "Si -1.72 10.85 7.83", "O 5.32 11.12 7.70", "O 3.62 1.56 7.68", "O 9.03 7.96 7.67", "O -0.13 4.73 7.63", "O 5.53 8.51 7.35", "O 1.87 11.64 7.33", "Si 6.32 9.92 7.33", "Si 4.66 0.39 7.31", "Si 10.04 6.75 7.29", "O 9.25 5.35 7.28", "Si 0.92 3.56 7.26", "O 0.17 2.12 7.21", "O 5.19 4.30 6.34", "O 1.42 7.48 6.34", "O 8.95 1.12 6.34", "O 10.56 10.66 6.33"]}, "run_times": ["r²SCAN+rVV10 relaxation of the starting surface in our DFT code, with other functionals' single points (112 atoms): 327 s on 16 vCPUs (AMD EPYC).", "r²SCAN+rVV10 relaxations of a gas in our DFT code, with other functionals' single points, 5 runs (2 to 3 atoms): 29 to 1,851 s each on 8 vCPUs (AMD EPYC).", "r²SCAN+rVV10 relaxations with the treatment undone, in our DFT code (112 atoms): 1,133 s on 16 vCPUs (Intel Xeon).", "HSE06 single points in our DFT code, from r²SCAN+rVV10's states (112 atoms): 36 s on one H100.", "basin hopping on the learned potentials PET-MAD-XS and PET-MAD-S (1.6), 2 runs (108 atoms): 1,451 to 1,480 s each on 16 vCPUs (AMD EPYC).", "r²SCAN+rVV10 relaxations of a coverage's candidates in our DFT code, with other functionals' single points (108 atoms): 4,565 s on 16 vCPUs (AMD EPYC).", "relaxations with a learned potential, and not DFT (108 atoms): 1 s on one shared H100.", "a look for atoms to remove, on the learned potential PET-MAD-S (1.6): 2 s on 16 vCPUs (Intel Xeon).", "HSE06 single points in our DFT code, from r²SCAN+rVV10's states (108 atoms): 29 s on one H200."]}